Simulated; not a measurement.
{"formula": "ZrGeTe", "space_group": "P4/nmm", "property": "vacancy", "of": {"defect": "Ge vacancy", "charge": 0}, "method": {"name": "r²SCAN supercell, relaxed in a fixed cell", "program": "dft", "known_error": "In 25 pure metals the vacancy's energy was 0.3 eV from the measured one on average and up to 1.1 eV off; no alloy or metallic compound was checked, and of magnetic compounds only two oxides, whose O vacancies were 0.3 and 0.9 eV too high."}, "notes": ["It is in a supercell of 48 atoms that repeats every 10.6 Å.", "In the compound the chemical potential of Ge is at most its element's, and wherever it is lower, the vacancy costs less by as much.", "The values leave out spin–orbit coupling."], "caution": "Some of these results are doubtful; see the notes after them.", "values": {"formation_energy_with_its_atom_put_in_its_element_eV": 1.81, "the_same_with_no_atom_moved_eV": 2.0, "element_as": "Ge (space group Fd-3m)", "change_of_net_moment_muB": 0.0}, "structure": {"origin_choice": 2, "cell": {"a": 3.764, "c": 10.11}, "sites": [["Zr", "2c", 0.25, 0.25, 0.2137], ["Ge", "2a", 0.75, 0.25, 0], ["Te", "2c", 0.25, 0.25, 0.6562]], "relaxed_in": "r²SCAN", "starting_structure": "a measured one from the Crystallography Open Database"}, "ground_state": {"method": "r²SCAN", "program": "dft", "energy_above_hull_meV_per_atom": 0, "magnetic_order": "none"}, "notes_on_the_results": {"notes": ["The energy with no atom moved is rough, since it adds the gain by relaxing as found on the relaxation's coarser k-points.", "Relaxing moves the nearest atoms: 4 Ge by 0.05 Å inwards; 4 Zr by 0.03 Å outwards.", "The final run's finer k-points raised the vacancy's energy by 0.09 eV, which is included. A learned potential (PET-OMat) gave DFT its first guess, and found no other low minimum by pushing the atoms around this vacancy.", "The remaining notes are on the crystal's structure and ground state.", "The crystal's relaxation moved far from the starting structure.", "Its volume ends 11% larger and its cell's c ends 18% longer than in the measured structure from which it began, which is beyond the usual error."]}, "run_times": {"this_property": ["The learned potential PET-OMat, relaxations of a supercell with a vacancy (47 atoms, 1 defect position): 30 s on 16 vCPUs (AMD EPYC).", "r²SCAN relaxation in a fixed cell, 2 runs (16 k-points): 26 s (48 atoms, 4 steps) and 30 s (47 atoms, 5 steps) on 16 vCPUs (AMD EPYC).", "r²SCAN single point, 3 runs (47 atoms): from 27 s (16 k-points, spin-polarised) to 54 s (147 k-points) on 16 vCPUs (AMD EPYC), summing to 2.0 min.", "r²SCAN single point, 3 runs: from 7 s (6 atoms, 128 k-points) to 47 s (47 atoms, 16 k-points) on 4 vCPUs (AMD EPYC), summing to 72 s.", "Together these used 59 vCPU-minutes.", "Its runs, timed or not, include those on the perfect crystal, but not any shared ones behind its element's energy."]}}